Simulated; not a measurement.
{"formula": "Fr2Cu2TiTe4", "space_group": "C222", "property": "electric field gradients and quadrupole couplings", "method": {"name": "r²SCAN+rVV10", "program": "dft", "known_error": "In our tests on 74 crystals, 83 quadrupole couplings of various elements lay typically 10% from the measured ones, and within 25% four times in five, though small ones can be far off."}, "notes": ["The gradients are for atoms at rest. Vzz is the tensor's principal value of largest size. A coupling is the size of eQVzz/h, for the isotope's tabulated quadrupole moment Q (Stone, IAEA, INDC(NDS)-0833, 2021). A site's number counts its element's sites in the structure's order.", "Spin–orbit coupling is left out, which can move the gradients at and beside Te. In our tests it moved some heavy elements' by next to nothing, and Bi's in Bi₂Se₃ by over half.", "We haven't compared a gradient at Fr with measurement, so the known error doesn't cover it.", "The remaining notes are on the crystal's structure and ground state.", "Nearly all the compounds of Fr from which the hull is built are copies of like elements' compounds, so a missing competing phase is likelier than usual.", "r²SCAN+rVV10 puts Cu's and Ag's filled d levels too high, so such a compound's gap is typically 0.6 to 1.1 eV too narrow, and can close."], "structure": {"cell": {"a": 6.165, "b": 15.54, "c": 6.165}, "sites": [["Fr", "4k", 0.25, 0.25, 0.2534], ["Cu", "2a", 0, 0, 0], ["Cu", "2c", 0.5, 0, 0.5], ["Ti", "2b", 0, 0.5, 0], ["Te", "8l", 0.2498, 0.4065, 0.7508]], "relaxed_in": "r²SCAN+rVV10", "starting_structure": "a guess, made by putting other elements into another crystal's structure, with its cell estimated from like compounds, by learned potentials and a fit to DFT's volumes"}, "values": {"sites": {"Fr": {"Vzz_1e21_V_per_m2": -14.8, "asymmetry": 0.03}, "Cu1": {"Vzz_1e21_V_per_m2": 1.26, "asymmetry": 0.36, "Vzz_axis": "along b", "isotope": "63Cu", "quadrupole_coupling_size_MHz": 6.73, "highest_NQR_line_MHz": 3.44}, "Cu2": {"Vzz_1e21_V_per_m2": 1.26, "asymmetry": 0.35, "Vzz_axis": "along b", "isotope": "63Cu", "quadrupole_coupling_size_MHz": 6.71, "highest_NQR_line_MHz": 3.42}, "Ti": {"Vzz_1e21_V_per_m2": 0.34, "asymmetry": 0.19, "isotope": "49Ti", "quadrupole_coupling_size_MHz": 2.04, "highest_NQR_line_MHz": 0.436}, "Te": {"Vzz_1e21_V_per_m2": 13.7, "asymmetry": 0.63}}}, "ground_state": {"method": "r²SCAN+rVV10", "program": "dft", "energy_above_hull_meV_per_atom": 0, "magnetic_order": "none"}, "notes_on_the_results": {"notes": ["By Löwdin's projections, Cu1's d orbitals hold 9.81 electrons, and dxy + dx²−y² − (dxz + dyz)/2 − dz² is −0.01, with z along the axis of Vzz; Cu2's d orbitals hold 9.81 electrons, and dxy + dx²−y² − (dxz + dyz)/2 − dz² is −0.01, with z along the axis of Vzz. These counts move charge from anions to cations, so they compare only between sites with like neighbours, and to about 0.03 electron. A positive imbalance makes Vzz more positive, but uneven p orbitals, which aren't counted, often outweigh it."]}, "run_times": {"this_property": ["r²SCAN+rVV10 single point with electric field gradients (9 atoms, 144 k-points): 1.9 min on 4 vCPUs (Intel Xeon).", "r²SCAN+rVV10 single point (9 atoms, 144 k-points): 2.6 min on 4 vCPUs (Intel Xeon).", "Together these used 18 vCPU-minutes."]}}